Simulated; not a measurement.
{"formula": "Ti2Ru5SiB2", "space_group": "P4/mbm", "property": "band gap", "method": {"name": "HSE06, without phonons or spin–orbit coupling", "program": "dft", "known_error": "In our tests HSE06 closed several narrow gaps, of up to 0.3 eV, and an optical one of 0.75 eV. A zero can also be false where the real crystal has a lower symmetry."}, "structure": {"cell": {"a": 9.093, "c": 2.949}, "sites": [["Ti", "4g", 0.1747, 0.6747, 0], ["Ru", "2c", 0, 0.5, 0.5], ["Ru", "8j", 0.0715, 0.2093, 0.5], ["Si", "2a", 0, 0, 0], ["B", "4g", 0.3745, 0.8745, 0]], "relaxed_in": "r²SCAN", "starting_structure": "a calculated one from the Alexandria database"}, "values": {"band_gap_eV": 0.0}, "ground_state": {"method": "r²SCAN", "program": "dft", "energy_above_hull_meV_per_atom": 0, "band_gap_eV": 0.0, "magnetic_order": "none"}, "run_times": {"this_property": ["HSE06 single point with band energies (20 atoms, 81 k-points, bands at 9 k-points): 40 s on 16 vCPUs (AMD EPYC)."]}}